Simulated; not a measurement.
{"formula": "K3La2NdO6", "space_group": "C2/m", "property": "effective masses", "method": {"name": "r²SCAN without spin–orbit coupling or phonons, as the bare bands' conductivity masses, averaged over each edge's carriers at 300 K", "program": "Our DFT code and BoltzTraP2 26.3.1"}, "notes": ["A carrier's mass is the harmonic mean over directions.", "The distance to the next band is the least at one k-point, among the states within 0.1 eV of the edge.", "Real 4f levels, which are left out, can lie within the gap, and then take the place of a band edge.", "Coordinates of k are in the reciprocal axes of the conventional cell.", "The remaining notes are on the crystal's structure and ground state.", "Nd is calculated as trivalent, with its 4f electrons held in the core, so their moment and levels are left out. Its PAW file is pslibrary's, regenerated with an added f projector that was set by agreement with VASP.", "The gap in r²SCAN is usually too narrow, but the 4f levels that are left out, above all Pr's and Tb's, can really lie inside a wide gap, and make the real one narrower still."], "caution": "Some of these results are doubtful; see the notes after them.", "values": {"electron_mass_mₑ": 0.8, "electron_masses_by_direction_mₑ": {"normal to the ab plane": 0.69, "along b": 0.87, "along a": 0.87}, "electron_density_of_states_mass_mₑ": 1.7, "effective_density_of_conduction_states_at_300_K_per_cm3": 5.8e+19, "conduction_bottom_at": "zone-boundary point k = (0, 1, 0)", "distance_to_the_next_conduction_band_eV": 0.46, "hole_mass_mₑ": 3.9, "hole_masses_by_direction_mₑ": {"at 4° from a": 2.7, "along b": 2.9, "at 4° from the normal to the ab plane": 18}, "hole_density_of_states_mass_mₑ": 9.0, "effective_density_of_valence_states_at_300_K_per_cm3": 6.7e+20, "valence_top_at": "near k = (0.07, 0, 0.26)", "distance_to_the_next_valence_band_eV": 0.02}, "structure": {"cell": {"a": 6.382, "b": 11.054, "c": 6.58, "beta": 108.86}, "sites": [["K", "2a", 0, 0, 0], ["K", "4g", 0, 0.3342, 0], ["La", "4h", 0, 0.1667, 0.5], ["Nd", "2d", 0, 0.5, 0.5], ["O", "4i", 0.2354, 0, 0.6932], ["O", "8j", 0.2289, 0.3355, 0.6935]], "relaxed_in": "r²SCAN", "starting_structure": "a calculated one from the Alexandria database"}, "ground_state": {"method": "r²SCAN", "program": "our DFT code", "energy_above_hull_meV_per_atom": 0, "magnetic_order_without_4f_moments": "none"}, "notes_on_the_results": {"on_the_method": {"known_error": "We have no test on bands as narrow as its holes', whose masses depend strongly on the functional, and whose real carriers often hop as small polarons."}}, "run_times": {"this_property": ["Our DFT code, r²SCAN single point with band energies, 5 runs (12 atoms, 36 k-points): from 13 s to 23 s (both of those: bands at 320 k-points) on 16 vCPUs (Intel Xeon), summing to 82 s.", "Our DFT code, r²SCAN single point with band energies (12 atoms, 36 k-points, bands at 1 k-point): 16 s on 4 vCPUs (Intel Xeon).", "BoltzTraP2, band interpolation and Boltzmann transport (12 atoms, 9 bands, 608 irreducible k-points): 8 s on 4 vCPUs (AMD EPYC).", "Together these used 23 vCPU-minutes."]}}